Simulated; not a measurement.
{"formula": "TiTa4W3", "space_group": "Pmmm", "property": "plasma frequency and Fermi velocity", "method": {"name": "r²SCAN", "program": "The DFT code and BoltzTraP2 26.3.1", "known_error": "In our tests on 28 metals, its plasma frequencies missed the measured ones by 13% in the median and were mostly too high, most of all in the magnets Fe and FeSn, at 1.7 and 2.6 times the measured."}, "notes": ["BoltzTraP2 interpolated the bands from 1690 irreducible k-points. The sums over the Fermi surface are at 300 K, without spin–orbit coupling. The plasma frequency is Drude's, unscreened. All electrons are taken to have one mean free path λ, which isn't calculated. Correlations that make electrons heavier are left out."], "values": {"plasma_frequency_eV": 5.73, "rms_fermi_velocity_1e5_m_per_s": 5.01, "resistivity_times_mean_free_path_1e-16_ohm_m2": 8.09, "lowest_plasma_frequency_eV": 4.47, "highest_plasma_frequency_eV": 7.08, "resistivity_times_mean_free_path_along_best_axis_1e-16_ohm_m2": 5.26, "resistivity_times_mean_free_path_along_worst_axis_1e-16_ohm_m2": 13.5}, "structure": {"cell": {"a": 3.232, "b": 4.577, "c": 9.171}, "sites": [["Ti", "1a", 0, 0, 0], ["Ta", "1f", 0.5, 0.5, 0], ["Ta", "1h", 0.5, 0.5, 0.5], ["Ta", "2s", 0.5, 0, 0.2563], ["W", "1c", 0, 0, 0.5], ["W", "2r", 0, 0.5, 0.2453]], "relaxed_in": "r²SCAN", "starting_structure": "a calculated one from the Alexandria database"}, "ground_state": {"method": "r²SCAN", "program": "dft", "energy_above_hull_meV_per_atom": 22, "magnetic_order": "none"}, "notes_on_the_results": {"notes": ["The plasma frequency is 7.08 eV along a, 5.32 along b and 4.47 along c, with a root mean square of 5.73. On their own k-mesh, these sums have 0.85 states per eV and atom at the Fermi level.", "The resistivity times λ is 5.26 × 10⁻¹⁶ Ω m² along a, 9.40 along b and 13.5 along c, with a harmonic mean of 8.09."]}, "run_times": {"this_property": ["r²SCAN single point with band energies (8 atoms, 324 k-points, bands at 112 k-points): 21 s on 4 vCPUs (AMD EPYC).", "r²SCAN single point with band energies, 7 runs (8 atoms, 324 k-points): from 10 s (bands at 249 k-points) to 23 s (bands at 845 k-points) on 16 vCPUs (AMD EPYC), summing to 1.9 min.", "BoltzTraP2, band interpolation and Boltzmann transport, 4 runs (8 atoms, 10 bands): from 9 s (112 irreducible k-points) to 27 s (1,690 irreducible k-points) on 4 vCPUs (AMD EPYC), summing to 58 s.", "Together these used 36 vCPU-minutes."]}}